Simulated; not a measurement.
{"formula": "LaCo5Si3", "space_group": "Cmcm", "property": "magnetic moments under pressure", "method": {"name": "r²SCAN, from cells of slightly less and more volume with the shape and atoms relaxed, at 0 K", "program": "dft", "known_error": "In our tests of r²SCAN on three strongly magnetic metals, the net moment's fall with pressure was within 12% of the measured one in two of them, but three times too small in YFe₂, and in 29 crystals whose d ln m/d ln V was 1 or more, another meta-GGA found no magnetic order in half, and typically differed by a factor of two in the rest."}, "notes": ["The remaining notes are on the crystal's structure and ground state.", "r²SCAN puts the magnetic metals Cr, Fe and Co too low in energy beside many of their compounds, so one that has been made can seem unstable, most of all where that element is among its competing phases.", "r²SCAN can give a metal moments that are too large, or that the real one lacks, and can choose the wrong order."], "caution": "The crystal's structure or ground state is in some doubt; see the notes after the results.", "values": {"log_moment_slope_with_log_volume": 2.36, "hydrostatic_bulk_modulus_GPa": 144}, "structure": {"cell": {"a": 3.83, "b": 11.834, "c": 11.156}, "sites": [["La", "4c", 0, 0.1802, 0.25], ["Co", "4a", 0, 0, 0], ["Co", "8f", 0, 0.1882, 0.5603], ["Co", "8f", 0, 0.4562, 0.1469], ["Si", "4c", 0, 0.8974, 0.25], ["Si", "8f", 0, 0.375, 0.5367]], "relaxed_in": "r²SCAN", "starting_structure": "a calculated one from the Alexandria database"}, "ground_state": {"method": "r²SCAN", "program": "dft", "energy_above_hull_meV_per_atom": 20, "magnetic_order": "antiferromagnetic"}, "notes_on_the_results": {"notes": ["With 2% less and more volume (steps of 0.02 in ln V), and the shape and atoms relaxed, in the same magnetic order, the pressure changes by +2.99 and −2.76 GPa, which is a bulk modulus of 144 GPa. Each 1% of volume changes a by 0.42%, b by 0.34% and c by 0.24%.", "The integral of the spin density's size, which is 0.74 μB per atom, changes by −4.96% when squeezed and by +4.50% when stretched, so d ln m/d ln V is 2.36.", "The remaining notes are on the crystal's structure and ground state.", "In its magnetic order, a distortion strains the crystal by up to 0.9% and shifts atoms by up to 0.01 Å, which is averaged out in the structure that is given."]}, "run_times": {"this_property": ["r²SCAN relaxation in a fixed cell, 9 runs (36 atoms, 180 k-points, spin-polarised): from 2.1 min to 5.5 min (both of those: 2 steps) on 16 vCPUs (Intel Xeon), summing to 33 min."]}}